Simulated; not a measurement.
{"formula": "K2SrI2Cl2", "space_group": "I4/mmm", "property": "refractive index and optical absorption", "method": {"name": "r²SCAN+rVV10 by independent particles, moved to HSE06's gap, without excitons, local fields, phonons or spin–orbit coupling", "program": "dft", "known_error": "In our tests on 54 crystals with direct gaps over 1.2 eV, it missed the refractive index measured below the gap by 3% on average, while Abbe numbers were about a quarter too high, and absorption near the edge was often only half the measured."}, "notes": ["If p, d or f levels of I form a band edge, spin–orbit coupling mixes them, which can shrink the spread between polarisations.", "The onsets rest on HSE06's gap, which is too narrow in such halides, and leave out excitons, which lower a real edge and so take back part of that error. In our tests on five, that gap lay from 1.5 eV under the measured edge of absorption to 0.3 above it.", "The remaining notes are on the crystal's structure and ground state.", "The gap of a halide in r²SCAN+rVV10 is typically 25 to 35% too narrow, by our tests.", "With spin–orbit coupling a gap in r²SCAN+rVV10 is usually too narrow, so it needn't be nearer the real one than the gap without."], "caution": "Some of these results are doubtful; see the notes after them.", "values": {"refractive_index_at_long_wavelengths": 1.69, "electronic_permittivity": 2.87, "refractive_index_at_589_nm": 1.73, "refractive_index_at_589_nm_by_polarisation": {"across c": 1.72, "along c": 1.75}, "birefringence_at_long_wavelengths": 0.031, "birefringence_at_589_nm": 0.034, "abbe_number": 29, "onset_of_direct_absorption_at_1_per_μm_eV": 4.8, "onset_above_band_gap_eV": 0.04, "onset_of_direct_absorption_at_10_per_μm_eV": 5.86, "direct_absorption_at_589_nm_per_μm": 0, "efficiency_of_an_ideal_solar_cell_0.5_μm_thick_by_direct_absorption_percent": 0.0}, "structure": {"cell": {"a": 5.525, "c": 18.144}, "sites": [["K", "4e", 0, 0, 0.3672], ["Sr", "2a", 0, 0, 0], ["I", "4e", 0, 0, 0.1768], ["Cl", "4c", 0, 0.5, 0]], "relaxed_in": "r²SCAN+rVV10", "starting_structure": "a calculated one from the Alexandria database"}, "ground_state": {"method": "r²SCAN+rVV10", "program": "dft", "energy_above_hull_meV_per_atom": 95, "magnetic_order": "none"}, "notes_on_the_results": {"notes": ["Every transition is moved up by 0.45 eV, which makes the least direct gap 4.76 eV, as in HSE06. That is also its band gap.", "The transition across r²SCAN+rVV10's least direct gap, at Γ, is allowed: its Kane energy 2|p|²/m is 3.33 eV, as a mean over polarisations (5.0 across c and 0.00 along c). That is summed over the 2 transitions within about 0.03 eV of the lowest.", "Some polarisation reaches 1 per μm at 4.78 eV, and at 5.02 eV all of them do, a spread of 0.24 eV. By axis, it is first reached at 4.78 eV across c and 5.02 eV along c.", "Up to 12 eV, the mean ε₂, smoothed by 0.1 eV, has peaks of 4.1 at 7.0 eV, 5.4 at 8.4 eV and 2.4 at 10.1 eV.", "Spin–orbit coupling, which is left out, narrows the least direct gap by 0.33 eV, and may move the onsets by as much."]}, "run_times": {"this_property": ["HSE06 single point with band energies (7 atoms, 25 k-points, bands at 5 k-points): 17 s on 16 vCPUs (Intel Xeon).", "r²SCAN+rVV10 single point with independent-particle optics (7 atoms, 75 k-points, 90 bands, k·p interpolation between the k-points): 36 s on 4 vCPUs (Intel Xeon).", "r²SCAN+rVV10 single point with independent-particle optics (7 atoms, 75 k-points, 1 k-point for the optics, 27 empty bands): 22 s on 4 vCPUs (Intel Xeon).", "Together these used 8.4 vCPU-minutes."]}}